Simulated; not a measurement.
{"formula": "Ca4GeP4", "space_group": "P4_2/nmc", "property": "point defect", "of": {"defect": "Ca on Ge's site"}, "method": {"name": "r²SCAN supercell at one k-point, searched from several starting structures in PBEsol, corrected for its size, and set against HSE06's band edges", "program": "VASP 6.6.1, with our DFT code for the band edges and the permittivity, and pydefect 0.10.1 for the correction"}, "notes": ["Charges from +2 to −2 were calculated, in a supercell of 54 atoms whose images lie 10.4 Å apart. There, at one mean-value k-point, away from Γ, VASP relaxed 16 defect structures with PBEsol, and then, with r²SCAN, the best at each charge that the defect held. A relaxation stops, often at its first step in the second functional, once it is predicted to gain under 4 meV more in the first or 8 meV in the second, and that gain is counted. One that runs out of steps may have up to 50 meV left. The size correction (after Kumagai and Oba) uses a static permittivity of 15.6 to 17.4 by axis, from our DFT code's perturbation theory with r²SCAN. That functional gives this crystal a direct gap of only 0.42 eV, so the permittivity is a rough one, from a coarse k-mesh that avoids the points of high symmetry.", "This Ca has no valence electron left to give once the defect's charge is −2, so at 0 and +2 the further holes are on the host's atoms. Only the nearest neighbours are listed, so longer bonds may be left out."], "caution": "Some of these results are doubtful; see the notes after them.", "values": {"host_band_gap_eV": 0.81, "stable_charges": [2, 0, -2], "further_charges_may_be_stable": true, "transition_levels": [{"charges": "+2/0", "above_valence_band_eV": 0.3, "below_conduction_band_eV": 0.5}, {"charges": "0/-2", "above_valence_band_eV": 0.42, "below_conduction_band_eV": 0.38}], "formation_energy_with_fermi_level_at_valence_band_top_eV": {"+2": 2.66, "+1": 3.04, "0": 3.27, "-1": 3.92, "-2": 4.11}, "formation_energy_with_fermi_level_in_mid_gap_eV": 3.27, "growth_for_these_energies": {"favours_the_defect": "most", "chemical_potentials_from_elements_at_0_K_eV": {"Ca": -1.7, "Ge": 0.0}, "in_equilibrium_with": ["the phases into which the crystal would decompose, in its place", "elemental Ge", "solid CaP from the Materials Project", "solid Ca₅P₄ (structure by analogy)"]}, "opposite_growth": {"chemical_potentials_from_elements_at_0_K_eV": {"Ca": -1.77, "Ge": 0.0}, "in_equilibrium_with": ["the phases into which the crystal would decompose, in its place", "elemental Ge", "solid CaP from the Materials Project", "solid Ca₃Ge₂P₄ from the Materials Project"], "adds_to_formation_energy_eV": 0.08}}, "structure": {"origin_choice": 2, "cell": {"a": 8.295, "c": 6.191}, "sites": [["Ca", "8g", 0.25, 0.0184, 0.5696], ["Ge", "2a", 0.75, 0.25, 0.75], ["P", "8g", 0.25, 0.517, 0.0369]], "relaxed_in": "r²SCAN", "starting_structure": "a calculated one from the Alexandria database"}, "ground_state": {"method": "r²SCAN", "program": "our DFT code", "energy_above_hull_meV_per_atom": 26, "magnetic_order": "none"}, "notes_on_the_results": {"notes": ["Aligned by the mean electrostatic potential, HSE06's valence-band top lies 0.26 eV below r²SCAN's, and its conduction-band bottom 0.12 eV above r²SCAN's, whose gap is 0.43 eV with the supercell's settings. Unless it is said below, a deep level stays put while those edges move, so its depth changes by that edge's shift.", "The level (+2/0) takes more than one electron at once, but there the charge +1 lies 0.08 eV higher, so near that a negative U isn't shown. The level (0/−2) takes more than one electron at once (negative U), and there the charge −1 lies 0.23 eV higher.", "At a charge of −2, it has 4 P at 2.63 Å and 4 Ca at 3.03 Å, where Ge had 4 P at 2.34 Å and 4 Ca at 2.98 Å. At a charge of 0, it has 4 P at 2.66 to 3.01 Å and 1 Ca at 3.04 Å, where Ge had 4 P at 2.34 Å and 1 Ca at 2.98 Å (of which 1 P is now 3.81 Å away), and lies 1.8 Å off the site, and one Ca atom has moved 1.9 Å off its site, and two P have formed a bond of 2.25 Å. At a charge of +2, it has 4 P at 2.65 to 3.04 Å and 1 Ca at 3.02 Å, where Ge had 4 P at 2.34 Å and 1 Ca at 2.98 Å, and lies 1.1 Å off the site, and one P atom has moved 1.9 Å off its site, and two P have formed a bond of 2.22 Å.", "These energies put the crystal 21 meV per atom above its competing phases of other formulas, which is within the functional's error, so it is taken as level with them, which narrows the chemical potentials' range or fixes them.", "At a charge of +2 the defect can capture an electron from the conduction-band bottom, which frees 0.43 eV. Its luminescence isn't settled, since with the atoms held the charge of +1 didn't stay on the defect, so these numbers are only for information. The atoms then move, by 11.0 amu^½ Å in mass-weighted distance, and give 0.60 eV to phonons, which is more than that, so it gives off no light. Of that relaxation, 0.12 eV is the correction for the cell's size, mostly for the ions' polarisation beyond it. The motion and its forces are only those within the cell. By the forces that set off that motion, the phonons' mean energy is 10 meV, and so the Huang–Rhys factor is 59. The two states' parabolas cross 0.01 eV up, which is the classical barrier to capture without light. Any error in HSE06's gap passes into these energies. This capture is at the level (+2/+1), 0.38 eV above the valence-band top and 0.43 eV below the conduction-band bottom. That isn't among the levels above, since the state at a charge of +1 misses being stable by 0.08 eV where it comes nearest. In that state, with one unpaired electron and 58% of the atoms' spin on two P, it has 4 P at 2.65 to 3.01 Å and 1 Ca at 3.05 Å, where Ge had 4 P at 2.34 Å and 1 Ca at 2.98 Å (of which 1 P is now 3.78 Å away), and lies 1.8 Å off the site, and one Ca atom has moved 1.9 Å off its site, and two P have formed a bond of 2.18 Å.", "The supercell's shape and volume were held, and the strain around this Ca reaches its images, so the formation energies may be too high or too low.", "The remaining notes are on the crystal's structure and ground state.", "The crystal lies 26 meV per atom above another structure of this formula, one built by analogy with a form of Ca₄SiP₄, in space group P-43n.", "In r²SCAN, a gap as narrow as this crystal's is often half the real one, or less."], "on_the_method": {"known_error": "This sort of defect wasn't checked systematically, but donors' levels deeper than 0.1 eV were 0.4 eV from measured ones on average, and anion vacancies' 0.6 eV; formation energies were 0.5 eV off for Schottky and Frenkel pairs, nearly all in halides, and a like calculation of neutral oxygen vacancies was 0.8 eV off."}}, "run_times": {"this_property": ["Our DFT code, r²SCAN single point (18 atoms, 24 k-points): 12 s on 4 vCPUs (AMD EPYC).", "Our DFT code, HSE06 single point with band energies (18 atoms, 54 k-points, bands at 2 k-points): 2.9 min on 16 vCPUs (AMD EPYC).", "Our DFT code, r²SCAN single point with band energies (18 atoms, 54 k-points, bands at 4 k-points): 13 s on 4 vCPUs (AMD EPYC).", "Our DFT code, r²SCAN DFPT permittivity and Born charges with their ground state (18 atoms, 36 k-points): 2.4 min on 16 vCPUs (AMD EPYC).", "Our DFT code, r²SCAN DFPT Γ-point phonons with their ground state (18 atoms, 36 k-points): 11 min on 16 vCPUs (AMD EPYC).", "pydefect, finite-size charge corrections, 19 runs: 2 to 3 s each on 4 vCPUs, summing to 41 s.", "Its runs, timed or not, include those on the perfect crystal, and any on an element, but not those behind its hull of competing phases."]}}